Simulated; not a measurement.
{"material": "amorphous SiO₂/largely crystalline HfO₂ with an oxide layer of 50% Ba and 50% Mg", "family": "dipole layers between amorphous silica and largely crystalline hafnia", "design": {"dopant": "Ba", "codopant": "Mg", "share": 50}, "added_cations_1e14_per_cm2": {"Ba": 3.63, "Mg": 3.63}, "method": "Learned potentials made this structure. NEP89 quenched the two films, and PET-MAD relaxed them, and then, with every mass set to 25 u, melted the middle of the stack at 5000 K, held it at 3200 K for 4.5 ps, cooled it to 1400 K in 9 ps and then to 100 K, and relaxed it. r²SCAN at 500 eV (PAW, Γ point, dipole correction) then relaxed it for up to 12 steps, towards 0.12 eV/Å. Atoms tagged 0 stayed where the potentials put them, and those tagged 2 moved as one body. The undoped stacks' and crystalline oxides' values were calculated beforehand in the DFT code, with the same PAW files. A threshold shift is the vacuum step of a blank, which is the same stack with a layer of HfO₂, less this stack's.", "check_against_measurements": "This method missed its check: for six elements, differences between mean shifts were 0.32 V off, where 0.25 was allowed and predicting no change gives 0.44. That supports a large change's direction, and not its size. The other quantities are unchecked. No measured shift was compared for Ba.", "limits": "There is no silicon channel, gate metal or fixed charge, and the layer was put at the interface by hand. The potentials have no explicit long-range electrostatics. PET-MAD's energies favour large dipoles more than r²SCAN's do, so it probably exaggerates differences between layers. The slab's free faces can set its gap. The melt's height is fixed by an assumed volume for each oxide, which the added thickness mostly repeats.", "note": "This is one small glass. Its step scatters from glass to glass by 0.6 to 1.2 V, depending on the layer, so only the mean of many is a prediction. A state's shares are as the DFT code divides it among the atoms, and another division would give other shares.", "zero_of_the_shifts": "The blank only adds HfO₂ to HfO₂, which should shift nothing, yet its vacuum step lies 0.26 ± 0.05 V from that of the stack with no layer, for an unknown cause. So the zero of these shifts is unsure by about that much, and those from the blank were mostly more negative than the measured ones.", "threshold_shift_of_all_cells_V": {"mean": -0.983, "standard_error": 0.074, "cells": 128, "mean_from_the_stack_with_no_layer": -0.718}, "r2SCAN": {"vacuum_step_hafnia_less_silica_eV": -0.878, "slab_gap_eV": 4.148, "highest_filled_state_shares": {"O": 0.95, "Si": 0.03, "Hf": 0.0, "Ba": 0.0, "Mg": 0.01}, "lowest_empty_state_shares": {"O": 0.5, "Si": 0.01, "Hf": 0.38, "Ba": 0.1, "Mg": 0.01}, "threshold_shift_V": -0.71, "largest_force_left_eV_per_angstrom": 1.16, "dopants": {"Ba": {"effective_coordination_number": 3.82, "oxygen_bond_angstrom": 2.647, "share_of_its_oxygens_on_Si": 0.67, "share_of_its_oxygens_on_Hf": 0.47}, "Mg": {"effective_coordination_number": 4.28, "oxygen_bond_angstrom": 1.997, "share_of_its_oxygens_on_Si": 0.72, "share_of_its_oxygens_on_Hf": 0.39}}, "Si_O_Si_bridges": 41, "oxygens_on_one_Si": 14, "O_O_bonds": 0}, "structure_from_the_learned_potentials": {"cell_angstrom": [10.5, 10.5, 29.0], "elements": "O Si O O Si O O O O O O O Si Si O O Si Si O O Si O O O O O O Si Si O Si Si O Si Si Si O Si O O O Si Si O O O O O Si Si O O Si Si O O O O O O Si O O O O Si O O O O Si O O O O Hf O O Hf O O O O O O O Hf O O O O O O Hf O O O O Hf O O O Hf Hf O O Hf Hf O O O O O O O O Hf O Hf O Hf Hf O Hf O Hf O Hf O Hf Hf O Hf O O Hf O Hf Hf O O Hf O Hf Ba Mg O O O Ba Mg O O Mg Ba Mg Ba O O O", "tags": "1110101000100111000001001001111110110001010111110001001000010100101100101222221122111122212121221122121111222111111212221222212121112121222112111111111111111111", "positions_angstrom": [[0.8, 3.599, 12.066], [0.548, 7.84, 10.989], [10.121, 4.063, 9.769], [10.174, 3.996, 5.191], [5.893, 0.225, 11.432], [6.128, 1.006, 5.669], [5.589, 1.184, 10.131], [4.032, 7.667, 8.292], [0.287, 7.834, 7.507], [8.171, 8.088, 7.856], [7.477, 0.358, 11.784], [9.475, 1.37, 5.582], [5.433, 10.312, 6.563], [3.024, 5.201, 9.179], [9.983, 8.403, 9.811], [9.716, 2.464, 14.353], [9.619, 8.668, 8.257], [2.504, 10.096, 6.825], [2.319, 4.42, 5.569], [2.261, 8.677, 6.023], [0.765, 8.012, 5.962], [6.974, 7.154, 9.932], [1.303, 0.606, 6.452], [10.314, 9.224, 5.352], [4.952, 1.028, 12.498], [5.412, 8.695, 6.246], [7.575, 3.194, 5.493], [10.165, 4.017, 14.933], [6.566, 7.742, 11.412], [4.276, 5.581, 10.134], [5.029, 2.622, 13.005], [8.504, 1.45, 10.985], [0.536, 6.198, 11.063], [4.936, 7.294, 6.988], [4.591, 5.365, 11.732], [0.708, 4.599, 10.841], [6.409, 2.52, 7.795], [6.594, 1.3, 8.856], [6.242, 6.45, 7.435], [2.11, 4.204, 10.055], [8.523, 5.543, 8.415], [9.366, 1.054, 15.221], [10.264, 0.127, 6.236], [9.903, 0.726, 11.283], [9.793, 4.085, 16.486], [5.704, 6.516, 12.108], [5.152, 3.812, 11.88], [3.617, 2.788, 13.774], [9.132, 2.937, 5.899], [0.816, 5.0, 5.823], [6.099, 10.469, 8.046], [2.112, 6.524, 8.833], [6.217, 2.586, 6.17], [9.75, 4.507, 8.289], [0.229, 8.55, 12.337], [9.269, 3.171, 7.504], [0.504, 5.069, 7.421], [4.152, 6.164, 6.112], [0.719, 6.55, 5.259], [2.047, 8.426, 10.443], [3.755, 4.588, 6.342], [3.366, 5.53, 12.743], [2.544, 9.824, 8.417], [3.454, 4.271, 7.906], [8.028, 1.424, 16.023], [7.463, 6.754, 8.428], [8.096, 1.255, 9.402], [8.189, 2.902, 11.479], [3.888, 0.28, 6.422], [4.923, 3.544, 5.844], [2.628, 8.115, 8.959], [9.679, 10.195, 7.699], [1.342, 7.677, 20.053], [2.719, 2.462, 21.789], [10.494, 2.454, 21.984], [4.124, 7.703, 22.279], [2.752, 0.705, 23.74], [8.003, 0.706, 23.74], [10.191, 4.431, 18.344], [6.582, 0.731, 19.972], [10.487, 5.95, 21.988], [7.997, 4.205, 23.755], [1.027, 9.309, 18.135], [6.436, 2.272, 18.07], [3.748, 9.495, 18.055], [9.389, 2.438, 18.454], [9.37, 4.201, 22.279], [2.747, 4.202, 23.75], [0.313, 0.699, 23.799], [6.553, 7.535, 19.516], [2.711, 5.948, 21.792], [5.408, 4.09, 16.374], [7.961, 5.948, 21.794], [7.72, 5.935, 19.761], [7.97, 2.464, 21.794], [10.494, 9.449, 21.98], [5.006, 0.928, 16.285], [3.83, 7.76, 20.067], [1.461, 2.453, 23.371], [8.0, 7.701, 23.745], [1.39, 4.021, 19.38], [5.559, 7.708, 23.809], [5.075, 7.886, 18.122], [10.211, 0.502, 18.309], [9.014, 9.311, 18.128], [1.359, 0.908, 19.413], [4.123, 4.205, 22.279], [6.712, 2.456, 23.376], [5.24, 9.453, 21.987], [3.703, 2.377, 18.104], [9.088, 0.55, 20.107], [6.646, 4.312, 19.491], [9.072, 7.738, 20.213], [3.833, 4.226, 20.155], [5.607, 9.13, 11.232], [0.309, 7.702, 23.804], [6.281, 2.354, 16.001], [5.563, 0.705, 23.802], [9.375, 7.699, 22.276], [5.556, 4.205, 23.808], [7.65, 9.458, 19.653], [4.129, 0.706, 22.275], [2.748, 7.701, 23.746], [6.707, 5.954, 23.379], [5.244, 2.457, 21.986], [7.744, 2.459, 19.643], [5.237, 5.956, 21.993], [2.479, 9.428, 19.635], [2.718, 9.452, 21.791], [2.587, 5.955, 19.593], [10.396, 7.707, 18.661], [9.127, 4.313, 20.155], [1.46, 9.449, 23.371], [0.079, 0.904, 16.336], [7.97, 9.452, 21.792], [2.617, 2.488, 19.731], [0.306, 4.2, 23.805], [9.38, 0.701, 22.274], [6.71, 9.453, 23.373], [3.843, 0.649, 20.135], [1.047, 6.101, 18.085], [1.456, 5.949, 23.375], [3.974, 6.011, 18.14], [5.121, 0.687, 18.417], [7.89, 7.376, 14.949], [2.225, 4.067, 13.239], [7.742, 8.118, 12.425], [9.209, 10.252, 14.325], [8.955, 6.134, 18.168], [3.828, 5.754, 15.49], [5.011, 4.087, 18.343], [6.306, 9.572, 18.108], [5.635, 7.379, 16.325], [8.181, 3.437, 13.248], [1.667, 1.197, 10.747], [9.137, 9.64, 12.492], [2.584, 1.491, 15.793], [6.374, 2.772, 13.926], [1.271, 4.195, 14.87], [9.089, 4.94, 14.131]]}, "structure_after_r2SCAN": {"cell_angstrom": [10.5, 10.5, 29.0], "elements": "O Si O O Si O O O O O O O Si Si O O Si Si O O Si O O O O O O Si Si O Si Si O Si Si Si O Si O O O Si Si O O O O O Si Si O O Si Si O O O O O O Si O O O O Si O O O O Si O O O O Hf O O Hf O O O O O O O Hf O O O O O O Hf O O O O Hf O O O Hf Hf O O Hf Hf O O O O O O O O Hf O Hf O Hf Hf O Hf O Hf O Hf O Hf Hf O Hf O O Hf O Hf Hf O O Hf O Hf Ba Mg O O O Ba Mg O O Mg Ba Mg Ba O O O", "tags": "1110101000100111000001001001111110110001010111110001001000010100101100101222221122111122212121221122121111222111111212221222212121112121222112111111111111111111", "positions_angstrom": [[0.679, 3.641, 12.087], [0.554, 7.867, 10.986], [10.038, 4.087, 9.791], [10.174, 3.996, 5.191], [5.805, 0.117, 11.381], [6.128, 1.006, 5.669], [5.545, 1.107, 10.102], [4.032, 7.667, 8.292], [0.287, 7.834, 7.507], [8.171, 8.088, 7.856], [7.367, 0.248, 11.789], [9.475, 1.37, 5.582], [5.433, 10.312, 6.563], [2.982, 5.19, 9.185], [9.985, 8.422, 9.815], [10.185, 2.13, 14.512], [9.619, 8.668, 8.257], [2.504, 10.096, 6.825], [2.319, 4.42, 5.569], [2.261, 8.677, 6.023], [0.765, 8.012, 5.962], [6.992, 7.126, 9.944], [1.303, 0.606, 6.452], [10.314, 9.224, 5.352], [4.853, 0.88, 12.459], [5.412, 8.695, 6.246], [7.575, 3.194, 5.493], [10.345, 3.701, 15.186], [6.535, 7.645, 11.433], [4.218, 5.539, 10.172], [4.792, 2.468, 12.979], [8.394, 1.443, 11.165], [0.488, 6.234, 11.097], [4.936, 7.294, 6.988], [4.56, 5.255, 11.752], [0.634, 4.619, 10.85], [6.409, 2.52, 7.795], [6.594, 1.3, 8.856], [6.242, 6.45, 7.435], [2.025, 4.236, 10.051], [8.523, 5.543, 8.415], [9.333, 0.932, 15.257], [10.264, 0.127, 6.236], [9.775, 0.668, 11.414], [10.532, 3.446, 16.756], [5.703, 6.385, 12.095], [4.993, 3.66, 11.863], [3.274, 2.498, 13.553], [9.132, 2.937, 5.899], [0.816, 5.0, 5.823], [6.099, 10.469, 8.046], [2.11, 6.538, 8.818], [6.217, 2.586, 6.17], [9.75, 4.507, 8.289], [0.293, 8.685, 12.304], [9.269, 3.171, 7.504], [0.504, 5.069, 7.421], [4.152, 6.164, 6.112], [0.719, 6.55, 5.259], [2.065, 8.413, 10.446], [3.755, 4.588, 6.342], [3.379, 5.452, 12.818], [2.544, 9.824, 8.417], [3.454, 4.271, 7.906], [7.965, 1.7, 15.619], [7.463, 6.754, 8.428], [8.039, 1.408, 9.542], [8.109, 2.777, 11.934], [3.888, 0.28, 6.422], [4.923, 3.544, 5.844], [2.631, 8.124, 8.952], [9.679, 10.195, 7.699], [1.061, 7.384, 20.26], [2.414, 2.165, 21.977], [10.188, 2.157, 22.172], [3.818, 7.407, 22.467], [2.446, 0.408, 23.928], [7.698, 0.409, 23.929], [10.002, 4.077, 18.502], [6.298, 0.463, 20.139], [10.182, 5.654, 22.176], [7.692, 3.908, 23.943], [0.753, 9.004, 18.359], [6.346, 1.888, 18.116], [3.497, 9.23, 18.257], [9.087, 2.148, 18.533], [9.065, 3.904, 22.468], [2.442, 3.906, 23.938], [0.007, 0.402, 23.987], [6.308, 7.215, 19.66], [2.405, 5.651, 21.98], [4.976, 3.752, 16.538], [7.655, 5.651, 21.982], [7.47, 5.593, 19.921], [7.665, 2.167, 21.982], [10.189, 9.152, 22.168], [4.771, 0.697, 16.402], [3.549, 7.479, 20.258], [1.156, 2.156, 23.56], [7.695, 7.405, 23.933], [1.09, 3.73, 19.659], [5.253, 7.411, 23.997], [4.805, 7.61, 18.319], [9.949, 0.194, 18.488], [8.731, 8.998, 18.288], [1.102, 0.653, 19.547], [3.818, 3.908, 22.467], [6.407, 2.16, 23.564], [4.934, 9.156, 22.176], [3.5, 2.106, 18.334], [8.814, 0.264, 20.263], [6.358, 3.995, 19.6], [8.789, 7.416, 20.383], [3.554, 3.959, 20.33], [5.541, 9.009, 11.222], [0.003, 7.405, 23.992], [6.012, 2.158, 16.125], [5.258, 0.408, 23.99], [9.07, 7.403, 22.464], [5.251, 3.908, 23.996], [7.373, 9.159, 19.831], [3.824, 0.41, 22.464], [2.443, 7.404, 23.935], [6.402, 5.657, 23.568], [4.939, 2.16, 22.175], [7.489, 2.174, 19.795], [4.931, 5.659, 22.181], [2.219, 9.155, 19.824], [2.412, 9.155, 21.979], [2.313, 5.686, 19.786], [10.137, 7.385, 18.856], [8.83, 3.959, 20.339], [1.155, 9.152, 23.56], [-0.223, 0.525, 16.524], [7.664, 9.155, 21.98], [2.365, 2.197, 19.937], [0.001, 3.903, 23.994], [9.075, 0.404, 22.462], [6.405, 9.156, 23.562], [3.568, 0.366, 20.321], [0.815, 5.806, 18.29], [1.151, 5.652, 23.564], [3.703, 5.758, 18.313], [4.875, 0.42, 18.558], [7.458, 7.848, 15.205], [2.145, 4.035, 13.201], [7.671, 8.042, 12.495], [9.015, 10.14, 14.363], [8.739, 5.732, 18.333], [3.608, 5.636, 15.572], [4.663, 3.883, 18.53], [6.057, 9.293, 18.281], [5.35, 7.234, 16.494], [7.962, 3.096, 13.787], [1.604, 1.033, 11.289], [9.038, 9.546, 12.498], [2.329, 1.545, 15.968], [5.962, 2.693, 14.075], [1.33, 4.214, 14.898], [9.033, 4.445, 14.724]]}, "run_times": ["melt and quench of 2 cells with the learned potential PET-MAD, 64 runs (160 atoms): 2,010 to 4,848 s each on 4 vCPUs (AMD EPYC, Intel Xeon).", "r²SCAN relaxation, 128 runs (160 atoms): 110 to 1,041 s each on 16 vCPUs (AMD EPYC, Intel Xeon).", "HSE06 single point, 4 runs (160 atoms): 398 to 559 s each on 16 vCPUs (AMD EPYC)."]}